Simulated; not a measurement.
{"formula": "Ti2Pd2Cu3", "space_group": "C2/m", "property": "plasma frequency and Fermi velocity", "method": {"name": "r²SCAN", "program": "The DFT code and BoltzTraP2 26.3.1", "known_error": "In our tests on 28 metals, its plasma frequencies missed the measured ones by 13% in the median and were mostly too high, most of all in the magnets Fe and FeSn, at 1.7 and 2.6 times the measured."}, "notes": ["BoltzTraP2 interpolated the bands from 614 irreducible k-points. The sums over the Fermi surface are at 300 K, without spin–orbit coupling. The plasma frequency is Drude's, unscreened. All electrons are taken to have one mean free path λ, which isn't calculated. Correlations that make electrons heavier are left out."], "values": {"plasma_frequency_eV": 3.26, "rms_fermi_velocity_1e5_m_per_s": 3.3, "resistivity_times_mean_free_path_1e-16_ohm_m2": 16.4, "lowest_plasma_frequency_eV": 1.96, "highest_plasma_frequency_eV": 4.08, "resistivity_times_mean_free_path_along_best_axis_1e-16_ohm_m2": 10.2, "resistivity_times_mean_free_path_along_worst_axis_1e-16_ohm_m2": 46.0}, "structure": {"cell": {"a": 8.658, "b": 3.513, "c": 6.376, "beta": 96.46}, "sites": [["Ti", "4i", 0.4176, 0, 0.2803], ["Pd", "4i", 0.1366, 0, 0.4109], ["Cu", "2a", 0, 0, 0], ["Cu", "4i", 0.2948, 0, 0.8782]], "relaxed_in": "r²SCAN", "starting_structure": "a calculated one from the Alexandria database"}, "ground_state": {"method": "r²SCAN", "program": "dft", "energy_above_hull_meV_per_atom": 60, "magnetic_order": "none"}, "notes_on_the_results": {"notes": ["The plasma frequency is 4.08 eV along b, 3.36 at 3° from c and 1.96 at 3° from the normal to the bc plane, with a root mean square of 3.26. On their own k-mesh, these sums have 0.51 states per eV and atom at the Fermi level.", "The resistivity times λ is 10.2 × 10⁻¹⁶ Ω m² along b, 16.0 normal to the ab plane and 46.0 along a, with a harmonic mean of 16.4."]}, "run_times": {"this_property": ["r²SCAN single point with band energies, 3 runs (7 atoms, 480 k-points): from 8 s (bands at 614 k-points) to 11 s (bands at 320 k-points) on 16 vCPUs (AMD EPYC), summing to 28 s.", "BoltzTraP2, band interpolation and Boltzmann transport, 2 runs (7 atoms, 5 bands): 4 s (218 irreducible k-points) and 4 s (614 irreducible k-points) on 4 vCPUs (AMD EPYC).", "Together these used 8.0 vCPU-minutes."]}}